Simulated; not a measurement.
{"formula": "CaIn2S4", "space_group": "Cccm", "property": "point defect", "of": {"defect": "F on S's site", "site": ["S", "8l", 0.2117, 0.9292, 0]}, "method": {"name": "r²SCAN supercell at one k-point, searched from several starting structures in PBEsol, corrected for its size, and set against HSE06's band edges", "program": "VASP 6.6.1, with our DFT code for the band edges and the permittivity, and pydefect 0.10.1 for the correction"}, "notes": ["The remaining notes are on the crystal's structure and ground state.", "The gap in r²SCAN is typically 20 to 30% too narrow, by our tests."], "caution": "Some of these results are doubtful; see the notes after them.", "structure": {"cell": {"a": 6.544, "b": 10.208, "c": 10.259}, "sites": [["Ca", "4a", 0, 0, 0.25], ["In", "8l", 0.0036, 0.2813, 0], ["S", "8k", 0.25, 0.25, 0.1818], ["S", "8l", 0.2117, 0.9292, 0]], "relaxed_in": "r²SCAN", "starting_structure": "a calculated one from the Open Quantum Materials Database"}, "values": {"host_band_gap_eV": 3.11, "stable_charges": [1, -1], "further_charges_may_be_stable": true, "transition_levels": [{"charges": "+1/-1", "above_valence_band_eV": 2.13, "below_conduction_band_eV": 0.98}], "formation_energy_with_fermi_level_at_valence_band_top_eV": {"+1": -0.39, "0": 1.8, "-1": 3.87}, "formation_energy_with_fermi_level_in_mid_gap_eV": 1.17, "growth_for_these_energies": {"favours_the_defect": "most", "chemical_potentials_from_elements_at_0_K_eV": {"F": -4.42, "S": -1.03}, "in_equilibrium_with": ["the phases into which the crystal would decompose, in its place", "solid CaS from the Materials Project", "solid In₂S₃ from the Materials Project", "solid CaF₂ from the Materials Project", "solid InS from the Materials Project"]}, "capture_of_a_carrier": {"charge_before": -1, "captures": "hole", "zero_phonon_line_eV": 2.07, "relaxation_energy_eV": 0.83, "mean_phonon_energy_meV": 22, "huang_rhys_factor": 38.4, "classical_barrier_to_nonradiative_capture_eV": 0.46, "emission_peak_if_radiative_eV": 1.24, "emission_width_at_300_K_eV": 0.5}}, "ground_state": {"method": "r²SCAN", "program": "our DFT code", "energy_above_hull_meV_per_atom": 41, "magnetic_order": "none"}, "notes_on_the_results": {"notes": ["Charges from +1 to −1 were calculated, in a supercell of 56 atoms whose images lie 12.1 Å apart. There, at one mean-value k-point, away from Γ, VASP relaxed 13 defect structures with PBEsol, and then, with r²SCAN, the best at each charge that the defect held. A relaxation stops, often at its first step in the second functional, once it is predicted to gain under 4 meV more in the first or 8 meV in the second, and that gain is counted. One that runs out of steps may have up to 50 meV left. The size correction (after Kumagai and Oba) uses a static permittivity of 10.2 to 14.9 by axis. Of two sites it is on the one that is lowest at a charge of +1, by 0.01 eV in PBEsol. Its other charges were started only there, and on another site its levels may differ.", "Aligned by the mean electrostatic potential, HSE06's valence-band top lies 0.39 eV below r²SCAN's, and its conduction-band bottom 0.09 eV above r²SCAN's, whose gap is 2.63 eV with the supercell's settings. Unless it is said below, a deep level stays put while those edges move, so its depth changes by that edge's shift.", "The level (+1/−1) takes more than one electron at once, but there the charge 0 lies 0.05 eV higher, so near that a negative U isn't shown.", "At a charge of +1, it has 1 In at 2.11 Å and 1 Ca at 2.34 Å, where S had 2 In at 2.43 to 2.57 Å and 2 Ca at 3.00 Å (of which 1 Ca is now 3.89 Å away and 1 In is now 3.59 Å away), and lies 0.7 Å off the site, and one In atom has moved 0.8 Å away from the defect's site. At a charge of −1, it has 1 In at 2.17 Å and 1 Ca at 2.22 Å, where S had 2 In at 2.43 to 2.57 Å and 2 Ca at 3.00 Å (of which 1 Ca is now 3.58 Å away and 1 In is now 2.72 Å away), and lies 1.1 Å off the site, and one In atom has moved 0.8 Å towards the defect's site.", "These energies put the crystal 41 meV per atom above its competing phases of other formulas, so it is taken as level with them, which narrows the chemical potentials' range or fixes them.", "At a charge of −1 the defect can capture a hole from the valence-band top, which frees 2.07 eV. The atoms then move, by 6.1 amu^½ Å in mass-weighted distance, and give 0.83 eV to phonons, so the emission peaks at 1.24 eV. Of that relaxation, 0.17 eV is the correction for the cell's size, mostly for the ions' polarisation beyond it. The motion and its forces are only those within the cell. By the forces that set off that motion, the phonons' mean energy is 22 meV, and so the Huang–Rhys factor is 38. That makes the band 0.32 eV wide at half its height in the cold, and 0.50 eV at 300 K. The two states' parabolas cross 0.46 eV up, which is the classical barrier to capture without light. Any error in HSE06's gap passes into these energies. This capture is at the level (0/−1), 2.07 eV above the valence-band top and 1.03 eV below the conduction-band bottom. That isn't among the levels above, since the state at a charge of 0 misses being stable by 0.05 eV where it comes nearest. In that state, with one unpaired electron and 50% of the atoms' spin on one In, it has 2 In at 2.22 to 2.59 Å and 1 Ca at 2.31 Å, where S had 2 In at 2.43 to 2.57 Å and 2 Ca at 3.00 Å (of which 1 Ca is now 3.55 Å away), and lies 0.9 Å off the site. Stiff modes rule the phonons' mean energy, so the Huang–Rhys factor is a lower bound. In our tests in GaN, this method's emission peaks were 0.15 to 0.9 eV too low.", "F₂ is taken as no richer than at 1000 K and 1 bar, and all else is at 0 K. With the Fermi level less than 0.39 eV above the valence-band top its energy is below zero, so it would form until it had pushed the Fermi level back.", "Only the nearest neighbours are listed, so longer bonds may be left out. HSE06 often makes so wide a gap too narrow, by a few tenths of an eV or, in the widest, by over 2 eV, so levels may lie further from one edge or both than is given, and one just inside the true gap may be missed. The edges' error also passes into the formation energies of charged states, and of those with a shallow or localised carrier."], "on_the_method": {"known_error": "Twenty donors' levels were 0.15 eV from measured ones on average, but the seven deeper than 0.1 eV were 0.4 off and the worst 1.4; formation energies were 0.5 eV off for Schottky and Frenkel pairs, nearly all in halides, and a like calculation of neutral oxygen vacancies was 0.8 eV off."}}, "run_times": {"this_property": ["Our DFT code, r²SCAN single point (14 atoms, 32 k-points): 16 s on 4 vCPUs (Intel Xeon).", "Our DFT code, HSE06 single point with band energies (14 atoms, 32 k-points, bands at 4 k-points): 4.3 min on 16 vCPUs (Intel Xeon).", "Our DFT code, r²SCAN single point with band energies (14 atoms, 75 k-points, bands at 4 k-points): 28 s on 4 vCPUs (Intel Xeon).", "Our DFT code, r²SCAN DFPT Γ-point phonons, permittivity and Born charges with their ground state (14 atoms, 48 k-points, further k-points of its own for the field's response): 32 s on 16 vCPUs (AMD EPYC).", "pydefect, finite-size charge corrections, 12 runs: 2 to 3 s each on 4 vCPUs, summing to 31 s.", "Its runs, timed or not, include those on the perfect crystal, and any on an element, but not those behind its hull of competing phases."]}}